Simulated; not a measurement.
{"formula": "Sr2SnN2", "space_group": "Cmce", "property": "lattice thermal conductivity", "of": {"temperature_K": 300}, "method": {"name": "the phonons' Boltzmann equation with three-phonon, four-phonon and isotope scattering but none by electrons, and wave-like tunnelling between branches, on forces from r²SCAN", "program": "The DFT code, phono3py 4.13 and FourPhonon 1.3, with our own scripts for the force constants", "known_error": "In our test of r²SCAN near 300 K on 44 crystals that are bonded in three dimensions, it lay typically 13% above single crystals' measured values and 50% above polycrystals', and one in ten was off by a factor of 2. None of those was a metal or a magnet, or held hydrogen."}, "notes": ["The crystal is taken as perfectly ordered, and any mixing of its elements on one kind of site, as in a solid solution, would usually lower the conductivity, and greatly if their masses differ widely.", "The conductivity is a mean over directions, for the perfect lattice as it is at 0 K, whether or not that survives to this temperature.", "The force constants were fitted to the forces in 70 randomly displaced supercells, without the long-range forces of Born charges, which need a gap.", "In r²SCAN the crystal has no gap, or one of under 0.1 eV. Heat that electrons carry, which is most of a good metal's, is left out, and so is their scattering of phonons. In our test, InAs, InSb and black phosphorus, whose calculated gaps are under 0.1 eV, came within 13% of their measured conductivities. Cu, TiC and θ-TaN came within 15% of the lattice's part in published calculations that have that scattering, but W was 4 times as high. Al was about 2 to 3.5 times as high as published even without it. TiN, HfN, TaC and NbC, which were checked for their high values, were 4 to 9 times as high as published lattice parts.", "The strongest bonds set the cubic forces' share, which says little of a loosely held atom.", "The carriers' medians are weighted by the heat that each mode carries, and that of the free path needn't be the product of the other two. These medians follow whichever modes still carry the heat, so more scattering can raise them.", "Branches are counted from the lowest at each wavevector.", "The phonons' mesh has 270 wavevectors, and a listed mode's share of the heat is that of all its equivalent wavevectors together. The modes nearest Γ also stand for the longer waves that the mesh misses, so their shares, and those of the lowest frequencies, depend on the mesh.", "Tunnelling between branches is in the conductivity, and is left out of the shares of the heat and of the medians.", "An element's sites are numbered in the order in which the structure lists them.", "The heat capacity and the diffusivity too are the vibrations' alone.", "The supercells' electrons are smeared by 0.2 eV, which weakens any anomaly that comes from the Fermi surface.", "Wavevectors q are in the reciprocal axes of the conventional cell.", "The values leave out spin–orbit coupling."], "caution": "The crystal's structure or ground state is in some doubt; see the notes after the results.", "values": {"conductivity_W_per_m_K": 3.7, "conductivity_by_axis_W_per_m_K": {"a": 4.4, "b": 3.6, "c": 2.9}, "isotopically_pure_conductivity_W_per_m_K": 3.7, "conductivity_in_100_nm_grains_W_per_m_K": 2.5, "conductivity_by_axis_within_one_100_nm_grain_W_per_m_K": {"a": 3.0, "b": 2.3, "c": 2.1}, "frequency_below_which_heat_is_carried_in_100_nm_grains_cm-1": {"50%": 62, "90%": 149}, "percent_of_heat_by_the_lowest_three_branches_in_100_nm_grains": 51, "lattice_thermal_diffusivity_mm2_per_s": 2.0, "isochoric_heat_capacity_MJ_per_m3_K": 1.81, "heat_carriers": {"median_free_path_nm": 38, "median_speed_km_per_s": 2.6, "median_lifetime_ps": 14, "percent_of_heat_capacity_that_carries_half_the_heat": 0.86}, "frequency_below_which_heat_is_carried_cm-1": {"50%": 50, "90%": 130}, "percent_of_heat_by_frequency_cm-1": {"0 to 20": 13, "20 to 40": 25, "40 to 60": 25, "60 to 80": 15, "80 to 100": 6, "100 to 120": 4, "120 to 140": 5, "140 to 160": 2, "160 to 180": 1, "over 180": 5}, "percent_of_heat_by_branch": {"1": 20, "2": 29, "3": 15, "4": 5, "5": 9, "6": 1, "7 to 60": 21}, "modes_that_carry_the_most_heat": [{"branch": 2, "at": "q = (0, 1/5, 0)", "equivalent_wavevectors": 2, "frequency_cm-1": 16, "speed_km_per_s": 2.8, "lifetime_ps": 230, "percent_of_heat": 5.0}, {"branch": 1, "at": "q = (1/9, 0, 0)", "equivalent_wavevectors": 2, "frequency_cm-1": 19, "speed_km_per_s": 2.8, "lifetime_ps": 140, "percent_of_heat": 4.4}, {"branch": 3, "at": "q = (1/9, 1/5, 0)", "equivalent_wavevectors": 4, "frequency_cm-1": 42, "speed_km_per_s": 4.6, "lifetime_ps": 26, "percent_of_heat": 3.5}, {"branch": 5, "at": "q = (1/9, 1/5, 1/3)", "equivalent_wavevectors": 8, "frequency_cm-1": 58, "speed_km_per_s": 4.0, "lifetime_ps": 15, "percent_of_heat": 3.2}, {"branch": 2, "at": "q = (1/9, 0, 0)", "equivalent_wavevectors": 2, "frequency_cm-1": 20, "speed_km_per_s": 2.8, "lifetime_ps": 78, "percent_of_heat": 2.4}, {"branch": 2, "at": "q = (0, 0, 1/3)", "equivalent_wavevectors": 2, "frequency_cm-1": 25, "speed_km_per_s": 2.8, "lifetime_ps": 52, "percent_of_heat": 2.2}, {"branch": 1, "at": "q = (0, 1/5, 1/3)", "equivalent_wavevectors": 4, "frequency_cm-1": 30, "speed_km_per_s": 2.7, "lifetime_ps": 29, "percent_of_heat": 2.1}, {"branch": 2, "at": "q = (0, 1/5, 1/3)", "equivalent_wavevectors": 4, "frequency_cm-1": 30, "speed_km_per_s": 2.7, "lifetime_ps": 29, "percent_of_heat": 2.1}], "heat_capacity_weighted_anharmonic_linewidth_percent_of_frequency": 1.9, "cubic_forces_at_classical_thermal_displacements_percent_of_harmonic": 19, "four_phonon_percent_of_heat_carrying_phonons_scattering": 8, "tunnelling_percent_of_conductivity": 6}, "structure": {"cell": {"a": 5.435, "b": 11.75, "c": 12.643}, "sites": [["Sr", "8f", 0, 0.0422, 0.1403], ["Sr", "8f", 0, 0.1414, 0.55], ["Sn", "8f", 0, 0.2433, 0.3153], ["N", "8f", 0, 0.0708, 0.3586], ["N", "8f", 0, 0.1553, 0.949]], "relaxed_in": "r²SCAN", "starting_structure": "a guess, made by putting other elements into another crystal's structure, and relaxing or resizing it with learned potentials"}, "ground_state": {"method": "r²SCAN", "program": "dft", "energy_above_hull_meV_per_atom": 5, "magnetic_order": "none"}, "notes_on_the_results": {"notes": ["The conductivity would be 9% higher without four-phonon scattering, and 1% lower in the relaxation-time approximation.", "Our own correction for the longest sound waves, which phono3py's mesh samples poorly, gives 14% of the conductivity.", "The grains' walls are taken to scatter every phonon. The conductivity in grains includes 0.22 W/(m K) of tunnelling, which was calculated again with the walls' scattering added to the modes' widths. The values by axis within one grain include tunnelling.", "Tunnelling isn't calculated again for the mean values without four-phonon scattering and with one isotope of each element, but is held at 0.22 W/(m K).", "By the fitted force constants, the lowest optical mode at Γ is 59 cm⁻¹, moving the atoms mostly along b, with 77% of its kinetic energy on Sr (39% on Sr2 and 38% on Sr1) and 19% on Sn; and the lowest mode of the waves that double the cell, at q = (0, 0, 1/2), is 37 cm⁻¹, moving the atoms mostly along b, with 58% of its kinetic energy on Sr (31% on Sr2 and 27% on Sr1) and 35% on Sn. Under 40 cm⁻¹ the fit can be off by tens of cm⁻¹, and can hide a weak instability. A mode can be low because its atoms are heavy, so these shares needn't show which atom is held most loosely.", "A separate calculation of its harmonic spectrum, by frozen waves, found no imaginary mode at its own wavevectors.", "The remaining notes are on the crystal's structure and ground state.", "The crystal lies 5 meV per atom above another structure of this formula, one built by analogy with a form of Sr₂GeN₂, in space group P4_2/mbc.", "The ground state's bands, in r²SCAN, touch or overlap only slightly, and that functional can close a real gap."]}, "run_times": {"this_property": ["Drawing of randomly displaced supercells: 2 s on 4 vCPUs (AMD EPYC).", "r²SCAN single point, 74 runs: from 20 s (60 atoms, 18 k-points) to 3.2 min (100 atoms, 36 k-points) on 16 vCPUs, summing to 66 min.", "phono3py and FourPhonon, phonon Boltzmann transport with three-phonon scattering and randomly sampled four-phonon processes, after a fit of force constants to given forces (20 atoms, 270 three-phonon q-points): 7.3 min on 16 vCPUs (AMD EPYC).", "Together these used 20 vCPU-hours."]}}